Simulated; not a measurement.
{"formula": "Li2CaNiF6", "space_group": "R3", "property": "magnetic ground state among collinear orders", "method": {"name": "r²SCAN+U (U = 2.4 eV on Ni)", "program": "dft", "known_error": "On oxides and halides with a U in our tests, it told rightly whether a magnet has a net moment or is an antiferromagnet in 158 of 184, missed measured ordered moments by 0.3 μB on average, and gave an order to 10 of 11 that really have none. Its competing phases and elements may have used any of our builds. Put on one zero, their energies agreed within 0.13 meV per atom in nine of ten, but about one magnetic run in fifty ended in another state."}, "notes": ["The moments are spins alone, and a site's is that within a sphere whose radius is about 0.4 of its atom's shortest bond.", "A label such as F2 counts that element's sites, in the structure's order.", "In our tests on five chlorides and bromides, the gap in r²SCAN with a U was up to 1.5 eV too narrow. We have tested no fluoride, whose gap may be several eV too narrow."], "caution": "Some of these results are doubtful; see the notes after them.", "structure": {"cell": {"a": 5.212, "c": 14.189}, "sites": [["Li", "3a", 0, 0, 0], ["Li", "3a", 0, 0, 0.4896], ["Ca", "3a", 0, 0, 0.2106], ["Ni", "3a", 0, 0, 0.6987], ["F", "9b", 0.0088, 0.3446, 0.7675], ["F", "9b", 0.0194, 0.6235, 0.2738]], "relaxed_in": "r²SCAN+U (U = 2.4 eV on Ni)", "starting_structure": "a calculated one from the Alexandria database"}, "values": {"magnetic_order": "ferromagnetic", "kind_of_order_is_decided_in_this_method": false, "net_moment_μB_per_formula_unit": 2.0, "magnetisation_T": 0.21, "site_moments_μB": {"Ni": 1.76, "F2": 0.03}, "list_of_orders": [{"order": "parallel spins", "energy_meV_per_magnetic_atom": 0}, {"order": "spins opposed in 2/3 of the Ni–Ni pairs at 5.21 Å and 1/3 at 5.61 Å", "energy_meV_per_magnetic_atom": 0.0}, {"order": "spins opposed in none of the Ni–Ni pairs at 5.21 Å and all at 5.61 Å", "energy_meV_per_magnetic_atom": 0.0}, {"order": "spins opposed in 2/3 of the Ni–Ni pairs at 5.21 Å and 2/3 at 5.61 Å", "energy_meV_per_magnetic_atom": 0.1}]}, "ground_state": {"method": "r²SCAN+U", "program": "dft", "energy_above_hull_meV_per_atom": 56}, "notes_on_the_results": {"notes": ["By their coarse meshes of k-points, the list's energies can be several meV off.", "The lowest orders that were compared lie within 1 meV per magnetic atom of each other, so in this method the crystal would order only below about 10 K, if at all, unless other pairs of spins couple more strongly.", "The magnetic order is undecided, since the lowest states are too close to rank with confidence. One of them has opposed spins and no net moment, and the values are for another.", "This is the lowest state found from five collinear starts. The list's distances and energies, per Ni, are from rougher runs with fewer k-points, on the structure relaxed from parallel spins. With the full k-points, and relaxed only where that promised a gain, the best other state lies within 0.1 meV per Ni of it. The list leaves out the state without moments, which lies at +3165."]}}